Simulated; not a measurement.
{"formula": "C6H8Cl2CuN4", "space_group": "P-1", "property": "magnetic ground state among collinear orders", "method": {"name": "r²SCAN+rVV10", "program": "dft", "known_error": "On insulators without a U in our tests, it told rightly whether a magnet has a net moment or is an antiferromagnet in 124 of 135, missed measured ordered moments by 0.4 μB on average, and gave an order to 9 of 22 that really have none. Its competing phases and elements may have used one too. Put on one zero, their energies agreed within 0.13 meV per atom in nine of ten, but about one magnetic run in fifty ended in another state."}, "notes": ["The moments are spins alone, and a site's is that within a sphere whose radius is about 0.4 of its atom's shortest bond.", "A label such as N2 counts that element's sites, in the structure's order.", "r²SCAN binds monovalent Cu in halides too weakly against divalent Cu and the metal, by 0.3 to 0.5 eV for each Cu atom in our tests against measurement. So it makes the real CuCl, CuBr and CuI unstable, and halides with less Cu too stable.", "Without a U, the gap in r²SCAN+rVV10 of a compound with moments on an open d shell can be several times too narrow."], "caution": "Some of these results are doubtful; see the notes after them.", "structure": {"cell": {"a": 3.705, "b": 8.806, "c": 13.63, "alpha": 86.62, "beta": 87.07, "gamma": 78.5}, "sites": [["Cu", "2i", -0.0003, 0.4986, 0.2502], ["C", "2i", 0.0313, 0.1672, 0.2009], ["C", "2i", 0.1098, 0.169, 0.5478], ["C", "2i", 0.1202, 0.0723, 0.1211], ["C", "2i", 0.2374, 0.1666, 0.0463], ["C", "2i", 0.2933, 0.1717, 0.6991], ["C", "2i", 0.31, 0.0766, 0.6197], ["N", "2i", 0.0103, 0.6911, 0.4156], ["N", "2i", 0.0905, 0.3096, 0.1765], ["N", "2i", 0.0964, 0.3123, 0.6767], ["N", "2i", 0.2151, 0.3064, 0.0822], ["H", "2i", 0.0393, 0.148, 0.4748], ["H", "2i", 0.0751, 0.8581, 0.7264], ["H", "2i", 0.1021, 0.9519, 0.1186], ["H", "2i", 0.1862, 0.5982, 0.4453], ["H", "2i", 0.294, 0.4024, 0.0502], ["H", "2i", 0.3335, 0.1465, 0.9715], ["H", "2i", 0.4163, 0.1481, 0.7697], ["H", "2i", 0.4476, 0.957, 0.6155], ["Cl", "2i", 0.3597, 0.6167, 0.1333], ["Cl", "2i", 0.3851, 0.6088, 0.6329]], "relaxed_in": "r²SCAN+rVV10", "starting_structure": "a measured one from the Crystallography Open Database"}, "values": {"magnetic_order": "ferromagnetic", "kind_of_order_is_decided_in_this_method": false, "net_moment_μB_per_formula_unit": 1.0, "magnetisation_T": 0.054, "site_moments_μB": {"Cu": 0.63, "N2": 0.04, "N3": 0.05, "Cl1": 0.09, "Cl2": 0.09}, "list_of_orders": [{"order": "spins opposed in all of the Cu–Cu pairs at 3.71 Å, all at 6.82 Å and all at 8.81 Å", "energy_meV_per_magnetic_atom": -0.5}, {"order": "spins opposed in all of the Cu–Cu pairs at 3.71 Å, all at 6.82 Å and none at 8.81 Å", "energy_meV_per_magnetic_atom": -0.4}, {"order": "spins opposed in all of the Cu–Cu pairs at 3.71 Å, half at 6.82 Å and all at 8.81 Å", "energy_meV_per_magnetic_atom": -0.4}, {"order": "spins opposed in all of the Cu–Cu pairs at 3.71 Å, half at 6.82 Å and none at 8.81 Å", "energy_meV_per_magnetic_atom": -0.4}, {"order": "parallel spins", "energy_meV_per_magnetic_atom": 0}]}, "ground_state": {"method": "r²SCAN+rVV10", "program": "dft", "energy_above_hull_meV_per_atom": 262}, "notes_on_the_results": {"notes": ["By their coarse meshes of k-points, the list's energies can be several meV off.", "The lowest orders that were compared lie within 1 meV per magnetic atom of each other, so in this method the crystal would order only below about 10 K, if at all, unless other pairs of spins couple more strongly.", "The magnetic order is undecided, since the lowest states are too close to rank with confidence. One of them has opposed spins and no net moment, and the values are for another.", "No state is clearly lower than this one, of those found from 17 collinear starts. The list's distances and energies, per Cu, are from rougher runs with fewer k-points, on the structure relaxed from parallel spins. With the full k-points, and relaxed only where that promised a gain, the best other state lies 0.5 meV per Cu lower. That is so slight that parallel spins are shown by convention. The gap depends on the order: in r²SCAN+rVV10 and on the same k-points, another state, with opposed spins and no net moment, has a gap that is 0.17 eV wider. The list leaves out further states, from −0.4 up."]}}